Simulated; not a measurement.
{"formula": "YPd8Ag2", "space_group": "C2/m", "property": "optical response and colour of a metal", "method": {"name": "r²SCAN", "program": "dft", "known_error": "In our tests on 21 metals, its reflectance near 633 nm missed the measured one by 4 percentage points in the median, but by 19 to 28 in copper, TiN and AuAl₂, and in an earlier test by 38 in VN."}, "notes": ["The spectrum is that of independent particles, without local fields or spin–orbit coupling. The free electrons' damping isn't calculated, but taken as 0.1 eV. The transitions between bands are smeared by 0.1 eV, and their lifetimes, which would smooth peaks and dips, are left out.", "A reflectance is a flat surface's at normal incidence, and the colour is that of its mirror reflection in daylight. They and ε are means over polarisations. The film is free-standing and has that mean ε, and the sunlight is AM1.5G. The sphere is far smaller than the wavelength, and a value for a range is a mean over photon energy.", "The lowest plasmon is taken as the first energy at which ε₁ rises through zero with an ε₂ under 2, or under 5 if that zero is sharp. The strongest peak of energy loss can lie far higher. Over 8 eV ε₁ often grazes zero, so the plasmon can be many eV wide, and another zero could have counted. Its energy hasn't been tested against measurement."], "structure": {"cell": {"a": 14.397, "b": 4.041, "c": 6.344, "beta": 105.54}, "sites": [["Y", "2a", 0, 0, 0], ["Pd", "4i", 0.0904, 0, 0.4608], ["Pd", "4i", 0.1835, 0, 0.9093], ["Pd", "4i", 0.3623, 0, 0.8149], ["Pd", "4i", 0.4536, 0, 0.2778], ["Ag", "4i", 0.2723, 0, 0.3614]], "relaxed_in": "r²SCAN", "starting_structure": "a calculated one from the Alexandria database"}, "values": {"unscreened_plasma_energy_of_free_electrons_eV": 3.75, "least_unscreened_plasma_energy_over_polarisations_eV": 3.26, "polarisation_of_plasmon_and_onset": "in the direction in which the crystal conducts best", "lowest_plasmon_eV": 8.26, "interband_onset_eV": null, "reflectance_percent": {"450 nm": 56, "550 nm": 59, "633 nm": 59, "650 nm": 59}, "permittivity_at_633_nm": {"ε1": -4.2, "ε2": 23}, "interband_ε2": {"0.5 eV": 57, "0.75 eV": 47, "1 eV": 37, "1.25 eV": 34, "1.5 eV": 28, "2 eV": 22, "3 eV": 12, "5 eV": 5.6}, "plasmonic_quality_−ε1/ε2_at_633_nm": 0.19, "colour_CIELAB": {"L*": 81, "a*": -1, "b*": 3, "C*": 3}, "sunlight_absorbed_by_an_opaque_piece_percent": 39, "daylight_through_a_10_nm_film_percent": 22, "width_of_hyperbolic_range_eV": 0.0, "absorption_of_a_small_sphere_in_water_um2_per_um3": {"400 to 700 nm": 17, "700 to 1350 nm": 4.8}, "mean_interband_ε2_from_800_to_2500_nm": 39}, "ground_state": {"method": "r²SCAN", "program": "dft", "energy_above_hull_meV_per_atom": 11, "magnetic_order": "none"}, "notes_on_the_results": {"notes": ["The free electrons' plasma energy is 3.75 eV (4.0 at 50° from c, 3.9 along b and 3.3 at 34° from a). The plasmon is given for light polarised in the direction in which the crystal conducts best. With the transitions between bands, the lowest plasmon lies at 8.26 eV, where that polarisation's ε₁ rises through zero and ε₂, with the free electrons' part, is 1.9.", "For light polarised in the direction in which the crystal conducts best, the ε₂ of the transitions between bands is already over 1 at 0.3 eV, the lowest energy that is looked at, so no onset is given. A clear window, in which it stays under 1 just above the plasmon, is looked for only where the plasmon lies under 5 eV.", "At 633 nm, depending on the polarisation, the reflectance runs from 57 to 62%, a contrast of 4 points by the unrounded values.", "The absorption of a small sphere of it in water has no strong, clear peak between 0.5 and 5 eV, but rises to 90 μm² per μm³ by 5 eV. The sphere's plasmon needs ε₁ near −3.5 and a small ε₂.", "From 0.92 eV to 1.13 eV, ε₁ is negative for one polarisation and positive for another, and that is the widest of several such stretches. But to count as hyperbolic it has to be larger in size than ε₂ in both, and no such range is 0.05 eV wide. Within that stretch it comes nearest at 1.04 eV, where ε is −13 + 31i nearly perpendicular to the bc plane and 1.2 + 44i along b."]}, "run_times": {"this_property": ["r²SCAN single point with independent-particle optics (11 atoms, 405 k-points, 197 bands, k·p interpolation between the k-points): 1.7 min on 16 vCPUs (AMD EPYC)."]}}